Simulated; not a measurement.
{"formula": "CsRbZnSn", "space_group": "P2_1/m", "property": "effective masses", "method": {"name": "r²SCAN without spin–orbit coupling or phonons, as the bare bands' conductivity masses, averaged over each edge's carriers at 300 K", "program": "The DFT code and BoltzTraP2 26.3.1", "known_error": "In our tests against HSE06 with spin–orbit coupling, r²SCAN's mean masses were 8% off for the electrons of 12 semiconductors and 13% off for the holes of nine, which were mostly too light."}, "notes": ["A carrier's mass is the harmonic mean over directions.", "The distance to the next band is the least at one k-point, among the states within 0.1 eV of the edge."], "structure": {"cell": {"a": 6.786, "b": 6.809, "c": 7.674, "beta": 110.26}, "sites": [["Cs", "2e", 0.454, 0.25, 0.8332], ["Rb", "2e", 0.7987, 0.25, 0.5144], ["Zn", "2a", 0, 0, 0], ["Sn", "2e", 0.1976, 0.25, 0.2521]], "relaxed_in": "r²SCAN", "starting_structure": "a calculated one from the Open Quantum Materials Database"}, "values": {"electron_mass_mₑ": 0.99, "electron_masses_by_direction_mₑ": {"at 6° from a": 0.69, "along b": 0.92, "at 6° from the normal to the ab plane": 2.1}, "electron_density_of_states_mass_mₑ": 1.3, "effective_density_of_conduction_states_at_300_K_per_cm3": 3.8e+19, "conduction_bottom_at": "Γ", "distance_to_the_next_conduction_band_eV": 0.49, "hole_mass_mₑ": 1.9, "hole_masses_by_direction_mₑ": {"along b": 1.4, "at 4° from a": 1.5, "at 4° from the normal to the ab plane": 4.4}, "hole_density_of_states_mass_mₑ": 3.8, "effective_density_of_valence_states_at_300_K_per_cm3": 1.9e+20, "valence_top_at": "Γ", "distance_to_the_next_valence_band_eV": 0.53}, "ground_state": {"method": "r²SCAN", "program": "dft", "energy_above_hull_meV_per_atom": 0, "magnetic_order": "none"}, "notes_on_the_results": {"notes": ["The remaining notes are on the crystal's structure and ground state.", "At its size, the gap in r²SCAN is typically 20 to 40% too narrow, by our tests, and can be under half the real one."]}, "run_times": {"this_property": ["r²SCAN single point with band energies, 2 runs (8 atoms, 72 k-points): 10 s (bands at 1 k-point) and 20 s (bands at 53 k-points) on 4 vCPUs (AMD EPYC).", "r²SCAN single point with band energies, 4 runs (8 atoms, 72 k-points): from 8 s (bands at 258 k-points) to 16 s (bands at 280 k-points) on 16 vCPUs (AMD EPYC), summing to 49 s.", "BoltzTraP2, band interpolation and Boltzmann transport (8 atoms, 6 bands, 563 irreducible k-points): 5 s on 4 vCPUs (AMD EPYC).", "Together these used 15 vCPU-minutes."]}}